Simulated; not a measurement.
{"formula": "Na2B8O13", "space_group": "P2_1/c", "property": "relaxed structure and ground state", "method": {"name": "r²SCAN+D4", "program": "dft", "in_general": "The crystal is relaxed with density functional theory in a plane-wave PAW code, using r²SCAN+D4, with spin. That is r²SCAN, a meta-GGA functional, with the D4 correction for dispersion forces. DFT starts from a learned potential's guess (PET-MAD or PET-OMat) where that lies near the starting structure, and from the starting structure too where the guess goes far. A few collinear magnetic orders are tried wherever a moment survives, and the relaxation keeps the starting symmetry unless such an order lowers it. All this is at 0 K, for perfectly ordered crystals, without zero-point energy, spin–orbit coupling or a Hubbard U. D4 adds an attraction between pairs of atoms, whose strength goes by their elements, their numbers of neighbours and their estimated charges, and a term for triples. For many elements the pairs' strength can change abruptly with the number of neighbours, which put steps of up to 40 meV per atom in the energies of their measured crystals as we scaled the cells. Such steps turned up with Be, Na, Mg, K, Ca, Cr, Mn, Fe, Co, Ni, Rb, Sr, Tc, Ru, Pd, In, Sn, Cs, Ba, Eu, Re, Os, Tl and Pb, though seldom with some of them. Smaller ones, of up to about 7 meV per atom, also turned up with some of the other elements, most often Mo and W."}, "notes": ["The dispersion term of r²SCAN+D4 can change abruptly with an atom's number of neighbours. As we scaled measured crystals' cells, this put steps of up to 18 meV per atom in the energies of some with Na. We didn't check this crystal or its elements' references for such a step. One could make its cell and energy wrong."], "structure": {"cell": {"a": 8.315, "b": 17.704, "c": 6.472, "beta": 98.37}, "sites": [["Na", "4e", 0.0171, 0.1348, 0.3971], ["Na", "4e", 0.4331, 0.5994, 0.4585], ["B", "4e", 0.032, 0.6721, 0.5212], ["B", "4e", 0.18, 0.0819, 0.9198], ["B", "4e", 0.1942, 0.012, 0.5751], ["B", "4e", 0.2206, 0.2183, 0.9053], ["B", "4e", 0.2609, 0.5052, 0.7281], ["B", "4e", 0.2675, 0.7461, 0.9614], ["B", "4e", 0.3185, 0.6079, 0.9862], ["B", "4e", 0.4637, 0.2007, 0.4384], ["O", "4e", 0.0303, 0.1024, 0.0056], ["O", "4e", 0.0553, 0.2306, 0.9063], ["O", "4e", 0.1337, 0.0621, 0.7007], ["O", "4e", 0.1776, 0.6883, 0.4527], ["O", "4e", 0.1864, 0.0355, 0.3692], ["O", "4e", 0.2073, 0.6757, 0.9533], ["O", "4e", 0.2498, 0.5583, 0.1316], ["O", "4e", 0.274, 0.0223, 0.0356], ["O", "4e", 0.2881, 0.1498, 0.9233], ["O", "4e", 0.3015, 0.215, 0.3848], ["O", "4e", 0.332, 0.573, 0.7861], ["O", "4e", 0.4336, 0.7412, 0.4804], ["O", "4e", 0.4789, 0.6312, 0.0897]], "relaxed_in": "r²SCAN+D4", "starting_structure": "a measured one from the Crystallography Open Database", "before_relaxation": {"space_group": "P2_1/c", "cell": {"a": 8.429, "b": 17.796, "c": 6.542, "beta": 96.49}, "sites": [["Na", "4e", 0.0367, 0.1374, 0.4181], ["Na", "4e", 0.4234, 0.5994, 0.459], ["B", "4e", 0.0231, 0.6733, 0.5148], ["B", "4e", 0.1859, 0.0818, 0.9384], ["B", "4e", 0.199, 0.0115, 0.5938], ["B", "4e", 0.2327, 0.216, 0.9183], ["B", "4e", 0.2561, 0.5058, 0.7429], ["B", "4e", 0.2626, 0.7448, 0.9731], ["B", "4e", 0.3181, 0.6079, 0.9918], ["B", "4e", 0.4724, 0.2023, 0.4463], ["O", "4e", 0.0363, 0.1046, 0.0232], ["O", "4e", 0.0693, 0.2287, 0.9068], ["O", "4e", 0.1474, 0.0622, 0.7236], ["O", "4e", 0.171, 0.691, 0.4608], ["O", "4e", 0.1824, 0.0334, 0.3888], ["O", "4e", 0.2062, 0.6745, 0.969], ["O", "4e", 0.2563, 0.5578, 0.1435], ["O", "4e", 0.2702, 0.0218, 0.0526], ["O", "4e", 0.2964, 0.148, 0.9417], ["O", "4e", 0.3143, 0.2179, 0.403], ["O", "4e", 0.3257, 0.573, 0.7921], ["O", "4e", 0.4237, 0.7405, 0.4891], ["O", "4e", 0.4761, 0.6324, 0.0766]]}}, "values": {"volume_Å3_per_atom": 10.25, "density_g_per_cm3": 2.4, "formation_energy_eV_per_atom": -2.581, "band_gap_eV": 6.24, "least_direct_gap_eV": 6.24, "magnetic_order": "none"}, "measured": ["The calculation began from the structure of COD 8103738 (Zeitschrift fuer Kristallographie (149,1979-) 217 444 2002)."], "notes_on_the_results": {"notes": ["Relaxed Na₂B₈O₁₃: space group P2_1/c, 92 atoms in the primitive cell, 10.25 Å³ per atom, 2.40 g/cm³", "Neighbours: Na1 has 8 O at 2.28 to 2.77 Å. Na2 has 8 O at 2.44 to 2.79 Å. B1, B3, B4, B5, B6 and B8 have 3 O at 1.33 to 1.39 Å. B2 and B7 have 4 O at 1.45 to 1.51 Å. O1, O2, O3, O11, O12 and O13 have 2 B at 1.34 to 1.48 Å (117 to 133° apart) and 1 Na at 2.41 to 2.62 Å. O4, O7 and O8 have 2 B at 1.36 to 1.46 Å (122 to 131° apart) and 2 Na at 2.53 to 2.79 Å. O5 has 2 B at 1.38 and 1.39 Å (121° apart) and 1 Na at 2.28 Å. O6 and O9 have 2 B (1 at 1.33 to 1.34 and 1 at 1.50 to 1.51 Å) (119 to 121° apart) and 1 Na at 2.34 to 2.50 Å. O10 has 2 B at 1.37 Å (128° apart) and 1 Na at 2.77 Å. The shortest Na–B distance is 2.76 Å and Na–Na 3.71 Å.", "Formation energy: −2.581 eV per atom, from bcc Na (space group Im-3m), α-rhombohedral B (space group R-3m) and O₂ molecules.", "Magnetism: no moments survive from a start with parallel spins.", "Band gap (r²SCAN+D4): 6.24 eV, direct, at Γ."]}, "run_times": {"this_calculation": ["The learned potential PET-MAD, first guess at the structure, which DFT may not use (92 atoms): 47 s on 4 vCPUs (AMD EPYC).", "r²SCAN+D4 single point, 2 runs (92 atoms): 20 s (12 k-points, spin-polarised) and 63 s (48 k-points) on 16 vCPUs.", "r²SCAN+D4 relaxation (92 atoms, 12 k-points, 9 steps): 50 s on 16 vCPUs (Intel Xeon).", "r²SCAN+D4 single point with band energies, 2 runs (92 atoms, 12 k-points): 21 s (bands at 5 k-points) and 59 s (bands at 42 k-points) on 16 vCPUs (Intel Xeon).", "Together these used 60 vCPU-minutes."]}}